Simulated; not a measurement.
{"series": "Ti on Sn in SnO₂", "what_changes": "the dopant's concentration, and with it the shape of its ordered array", "about": "These values are gathered from the members' own records, and the series may have further members that aren't given here. A pair of members is compared in the methods that have both. The methods disagree on it if two put it in opposite orders, each by more than any stated margin, and it's otherwise too close to tell if one is within that margin. Signs are counted likewise. A percentage is null where the mean size is within the margin. Agreement between methods doesn't show that they're right.", "quantities": [{"quantity": "free electrons for each dopant, with holes negative", "methods_and_checks": ["Plane-wave PAW calculations in VASP 6.6.1 (our patched build) of ordered supercells with the undoped lattice, on r²SCAN's structures (with rVV10 in a layered host), with no spin–orbit coupling. Our own script unfolds their bands onto the host's."], "members": [{"member": "2.08% of the Sn sites (5.7×10²⁰ cm⁻³)", "r²SCAN": 0.0, "TASK": 0.0, "LAK": 0.0}, {"member": "3.12% of the Sn sites (8.6×10²⁰ cm⁻³)", "HSE06": 0.0, "r²SCAN": 0.0, "TASK": 0.0, "LAK": 0.0}, {"member": "4.17% of the Sn sites (1.1×10²¹ cm⁻³)", "HSE06": 0.0, "r²SCAN": 0.0, "TASK": 0.0, "LAK": 0.0}, {"member": "6.25% of the Sn sites (1.7×10²¹ cm⁻³)", "HSE06": 0.0, "r²SCAN": 0.0, "TASK": 0.0, "LAK": 0.0}], "agreement": {"margin": 0.15, "all methods": {"on_each_member's_sign": {"agree": 0, "disagree": 0, "too_close_to_tell": 4}, "on_each_pair's_order": {"agree": 0, "disagree": 0, "too_close_to_tell": 6}}, "TASK against r²SCAN": {"on_each_member's_sign": {"agree": 0, "disagree": 0, "too_close_to_tell": 4}, "on_each_pair's_order": {"agree": 0, "disagree": 0, "too_close_to_tell": 6}, "mean_difference": 0.0, "mean_absolute_difference_as_percent_of_the_mean_size": null, "mean_absolute_difference_in_changes_between_members_as_percent_of_their_mean_size": null}, "LAK against r²SCAN": {"on_each_member's_sign": {"agree": 0, "disagree": 0, "too_close_to_tell": 4}, "on_each_pair's_order": {"agree": 0, "disagree": 0, "too_close_to_tell": 6}, "mean_difference": 0.0, "mean_absolute_difference_as_percent_of_the_mean_size": null, "mean_absolute_difference_in_changes_between_members_as_percent_of_their_mean_size": null}, "HSE06 against r²SCAN": {"on_each_member's_sign": {"agree": 0, "disagree": 0, "too_close_to_tell": 3}, "on_each_pair's_order": {"agree": 0, "disagree": 0, "too_close_to_tell": 3}, "mean_difference": 0.0, "mean_absolute_difference_as_percent_of_the_mean_size": null, "mean_absolute_difference_in_changes_between_members_as_percent_of_their_mean_size": null}}}, {"quantity": "the gap between the cell's own filled and empty bands, at the undoped lattice, in eV", "methods_and_checks": ["Plane-wave PAW calculations in VASP 6.6.1 (our patched build) of ordered supercells with the undoped lattice, on r²SCAN's structures (with rVV10 in a layered host), with no spin–orbit coupling. Our own script unfolds their bands onto the host's. It's over the k-points that were run, and counts the dopant's own bands. It's negative where they overlap, and isn't given where the carriers are clearly free or a band is partly filled."], "members": [{"member": "2.08% of the Sn sites (5.7×10²⁰ cm⁻³)", "r²SCAN": 1.84, "TASK": 2.706, "LAK": 2.232}, {"member": "3.12% of the Sn sites (8.6×10²⁰ cm⁻³)", "HSE06": 2.9, "r²SCAN": 1.868, "TASK": 2.731, "LAK": 2.264}, {"member": "4.17% of the Sn sites (1.1×10²¹ cm⁻³)", "HSE06": 2.929, "r²SCAN": 1.898, "TASK": 2.76, "LAK": 2.294}, {"member": "6.25% of the Sn sites (1.7×10²¹ cm⁻³)", "HSE06": 2.985, "r²SCAN": 1.958, "TASK": 2.824, "LAK": 2.342}], "agreement": {"margin": 0.01, "all methods": {"on_each_member's_sign": {"agree": 4, "disagree": 0}, "on_each_pair's_order": {"agree": 6, "disagree": 0}}, "TASK against r²SCAN": {"on_each_member's_sign": {"agree": 4, "disagree": 0}, "on_each_pair's_order": {"agree": 6, "disagree": 0}, "mean_difference": 0.864, "mean_absolute_difference_as_percent_of_the_mean_size": 45.7, "mean_absolute_difference_in_changes_between_members_as_percent_of_their_mean_size": 3.9}, "LAK against r²SCAN": {"on_each_member's_sign": {"agree": 4, "disagree": 0}, "on_each_pair's_order": {"agree": 6, "disagree": 0}, "mean_difference": 0.392, "mean_absolute_difference_as_percent_of_the_mean_size": 20.7, "mean_absolute_difference_in_changes_between_members_as_percent_of_their_mean_size": 10.4}, "HSE06 against r²SCAN": {"on_each_member's_sign": {"agree": 3, "disagree": 0}, "on_each_pair's_order": {"agree": 3, "disagree": 0}, "mean_difference": 1.03, "mean_absolute_difference_as_percent_of_the_mean_size": 54.0, "mean_absolute_difference_in_changes_between_members_as_percent_of_their_mean_size": 5.6}}}, {"quantity": "the change in the gap between the host's band edges, at the undoped lattice, in eV", "methods_and_checks": ["Plane-wave PAW calculations in VASP 6.6.1 (our patched build) of ordered supercells with the undoped lattice, on r²SCAN's structures (with rVV10 in a layered host), with no spin–orbit coupling. Our own script unfolds their bands onto the host's. None of these functionals has the carriers' dynamical screening, which narrows a real doped crystal's gap, and only the hybrid has part of their exchange. The gap's narrowing by carriers missed our check: for Si in β-Ga₂O₃ and Zn in GaAs, HSE06 gave only about 12% of that inferred from measurements, and the meta-GGAs about 5%. For 11 isovalent dopants in tetrahedral hosts and In₂O₃, HSE06's change of gap, with the lattice free, always had the measured sign, and a median error of 0.02 eV, or 18% (15 to 34% in the meta-GGAs). It missed our check on the differences between one host's dopants. The array's shape matters. For 147 dopants in two shapes of cell, scaled to one concentration, r²SCAN's change of gap differed by a median of 0.012 eV (28% of it), and for one in ten by over 0.04 eV, or more than its own size. The edges are the host's own, at Γ and at Γ, and each is the mean of any states that the dopant splits, at one k-point of the cell. Its own states, a split-off one or another valley may lie further into the gap."], "members": [{"member": "2.08% of the Sn sites (5.7×10²⁰ cm⁻³)", "r²SCAN": 0.053, "TASK": 0.052, "LAK": 0.047}, {"member": "3.12% of the Sn sites (8.6×10²⁰ cm⁻³)", "HSE06": 0.073, "r²SCAN": 0.081, "TASK": 0.079, "LAK": 0.071}, {"member": "4.17% of the Sn sites (1.1×10²¹ cm⁻³)", "HSE06": 0.101, "r²SCAN": 0.11, "TASK": 0.107, "LAK": 0.097}, {"member": "6.25% of the Sn sites (1.7×10²¹ cm⁻³)", "HSE06": 0.159, "r²SCAN": 0.171, "TASK": 0.166, "LAK": 0.151}], "agreement": {"margin": 0.01, "all methods": {"on_each_member's_sign": {"agree": 4, "disagree": 0}, "on_each_pair's_order": {"agree": 6, "disagree": 0}}, "TASK against r²SCAN": {"on_each_member's_sign": {"agree": 4, "disagree": 0}, "on_each_pair's_order": {"agree": 6, "disagree": 0}, "mean_difference": -0.00275, "mean_absolute_difference_as_percent_of_the_mean_size": 2.7, "mean_absolute_difference_in_changes_between_members_as_percent_of_their_mean_size": 3.4}, "LAK against r²SCAN": {"on_each_member's_sign": {"agree": 4, "disagree": 0}, "on_each_pair's_order": {"agree": 6, "disagree": 0}, "mean_difference": -0.0123, "mean_absolute_difference_as_percent_of_the_mean_size": 11.8, "mean_absolute_difference_in_changes_between_members_as_percent_of_their_mean_size": 11.7}, "HSE06 against r²SCAN": {"on_each_member's_sign": {"agree": 3, "disagree": 0}, "on_each_pair's_order": {"agree": 3, "disagree": 0}, "mean_difference": -0.00967, "mean_absolute_difference_as_percent_of_the_mean_size": 8.0, "mean_absolute_difference_in_changes_between_members_as_percent_of_their_mean_size": 4.4}}}, {"quantity": "the change in the gap once the lattice is free, in eV", "methods_and_checks": ["Plane-wave PAW calculations in VASP 6.6.1 (our patched build) of ordered supercells with the undoped lattice, on r²SCAN's structures (with rVV10 in a layered host), with no spin–orbit coupling. Our own script unfolds their bands onto the host's. None of these functionals has the carriers' dynamical screening, which narrows a real doped crystal's gap, and only the hybrid has part of their exchange. The gap's narrowing by carriers missed our check: for Si in β-Ga₂O₃ and Zn in GaAs, HSE06 gave only about 12% of that inferred from measurements, and the meta-GGAs about 5%. For 11 isovalent dopants in tetrahedral hosts and In₂O₃, HSE06's change of gap, with the lattice free, always had the measured sign, and a median error of 0.02 eV, or 18% (15 to 34% in the meta-GGAs). It missed our check on the differences between one host's dopants. The array's shape matters. For 147 dopants in two shapes of cell, scaled to one concentration, r²SCAN's change of gap differed by a median of 0.012 eV (28% of it), and for one in ten by over 0.04 eV, or more than its own size. The edges are the host's own, at Γ and at Γ, and each is the mean of any states that the dopant splits, at one k-point of the cell. Its own states, a split-off one or another valley may lie further into the gap. To that is added the undoped host's change of gap, in r²SCAN, under the strain that would free the doped cell."], "members": [{"member": "2.08% of the Sn sites (5.7×10²⁰ cm⁻³)", "r²SCAN": 0.087, "TASK": 0.086, "LAK": 0.081}, {"member": "3.12% of the Sn sites (8.6×10²⁰ cm⁻³)", "HSE06": 0.124, "r²SCAN": 0.132, "TASK": 0.13, "LAK": 0.122}, {"member": "4.17% of the Sn sites (1.1×10²¹ cm⁻³)", "HSE06": 0.169, "r²SCAN": 0.178, "TASK": 0.175, "LAK": 0.165}, {"member": "6.25% of the Sn sites (1.7×10²¹ cm⁻³)", "HSE06": 0.26, "r²SCAN": 0.272, "TASK": 0.267, "LAK": 0.253}], "agreement": {"margin": 0.01, "all methods": {"on_each_member's_sign": {"agree": 4, "disagree": 0}, "on_each_pair's_order": {"agree": 6, "disagree": 0}}, "TASK against r²SCAN": {"on_each_member's_sign": {"agree": 4, "disagree": 0}, "on_each_pair's_order": {"agree": 6, "disagree": 0}, "mean_difference": -0.00275, "mean_absolute_difference_as_percent_of_the_mean_size": 1.6, "mean_absolute_difference_in_changes_between_members_as_percent_of_their_mean_size": 2.2}, "LAK against r²SCAN": {"on_each_member's_sign": {"agree": 4, "disagree": 0}, "on_each_pair's_order": {"agree": 6, "disagree": 0}, "mean_difference": -0.012, "mean_absolute_difference_as_percent_of_the_mean_size": 7.2, "mean_absolute_difference_in_changes_between_members_as_percent_of_their_mean_size": 7.0}, "HSE06 against r²SCAN": {"on_each_member's_sign": {"agree": 3, "disagree": 0}, "on_each_pair's_order": {"agree": 3, "disagree": 0}, "mean_difference": -0.00967, "mean_absolute_difference_as_percent_of_the_mean_size": 5.0, "mean_absolute_difference_in_changes_between_members_as_percent_of_their_mean_size": 2.9}}}, {"quantity": "the lattice's mean linear strain over the dopants' density, in Å³", "methods_and_checks": ["r²SCAN in VASP 6.6.1 (our patched build): the stress of an ordered supercell, relaxed at the undoped lattice, over the host's stiffness. Against measured lattices, for 17 dopants in Si, Ge, diamond, GaAs, GaSb and two oxides, the median error in the strain over the dopants' density was 0.25 Å³, or 9%, with every sign right, which passed our check. In those oxides, Nb's in SrTiO₃ was 1% too large, and Sn's in In₂O₃ 37% too small. It has no layered host."], "members": [{"member": "2.08% of the Sn sites (5.7×10²⁰ cm⁻³)", "r²SCAN": -1.61}, {"member": "3.12% of the Sn sites (8.6×10²⁰ cm⁻³)", "r²SCAN": -1.61}, {"member": "4.17% of the Sn sites (1.1×10²¹ cm⁻³)", "r²SCAN": -1.6}, {"member": "6.25% of the Sn sites (1.7×10²¹ cm⁻³)", "r²SCAN": -1.6}]}]}